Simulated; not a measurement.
{"formula": "CsSb2O4(PO4)", "space_group": "C2/m", "property": "effective masses", "method": {"name": "r²SCAN without spin–orbit coupling or phonons, as the bare bands' conductivity masses, averaged over each edge's carriers at 300 K", "program": "The DFT code and BoltzTraP2 26.3.1", "known_error": "We have no test on bands as narrow as its holes', whose masses depend strongly on the functional, and whose real carriers often hop as small polarons, while in our tests the electrons' masses of 12 semiconductors were 8% off HSE06's."}, "notes": ["A carrier's mass is the harmonic mean over directions.", "The distance to the next band is the least at one k-point, among the states within 0.1 eV of the edge.", "Values are capped at 50 mₑ. A heavier mass is only rough, and the interpolation's noise can make it far too light.", "Coordinates of k are in the reciprocal axes of the conventional cell.", "The remaining notes are on the crystal's structure and ground state.", "The gap in r²SCAN is typically 20 to 30% too narrow, by our tests."], "structure": {"cell": {"a": 18.278, "b": 7.196, "c": 13.759, "beta": 120.42}, "sites": [["Cs", "4i", 0.1115, 0, 0.4276], ["Cs", "4i", 0.1364, 0, 0.9146], ["Sb", "4i", 0.3732, 0, 0.2295], ["Sb", "4i", 0.451, 0, 0.7363], ["Sb", "8j", 0.2057, 0.2511, 0.2307], ["P", "4i", 0.3413, 0, 0.4375], ["P", "4i", 0.3928, 0, 0.0038], ["O", "4i", 0.161, 0, 0.1897], ["O", "4i", 0.2478, 0, 0.7251], ["O", "4i", 0.338, 0, 0.0601], ["O", "4i", 0.39, 0, 0.5644], ["O", "4i", 0.4038, 0, 0.3936], ["O", "4i", 0.4872, 0, 0.0928], ["O", "8j", 0.0351, 0.3217, 0.7401], ["O", "8j", 0.1188, 0.2943, 0.2705], ["O", "8j", 0.127, 0.3233, 0.068], ["O", "8j", 0.2065, 0.2973, 0.808], ["O", "8j", 0.2153, 0.3245, 0.6042]], "relaxed_in": "r²SCAN", "starting_structure": "a measured one from the Crystallography Open Database"}, "values": {"electron_mass_mₑ": 0.45, "electron_masses_by_direction_mₑ": {"at 4° from a": 0.38, "along b": 0.43, "at 4° from the normal to the ab plane": 0.57}, "electron_density_of_states_mass_mₑ": 0.45, "effective_density_of_conduction_states_at_300_K_per_cm3": 7.5e+18, "conduction_bottom_at": "Γ", "distance_to_the_next_conduction_band_eV": 0.63, "hole_mass_mₑ": 9.0, "hole_masses_by_direction_mₑ": {"along b": 3.5, "at 2° from a": 21, "at 2° from the normal to the ab plane": "over 50"}, "hole_density_of_states_mass_mₑ": 17, "effective_density_of_valence_states_at_300_K_per_cm3": 1.7e+21, "valence_top_at": "near k = (0.02, 0.3, −0.38)", "distance_to_the_next_valence_band_eV": 0.0}, "ground_state": {"method": "r²SCAN", "program": "dft", "energy_above_hull_meV_per_atom": 0, "magnetic_order": "none"}, "notes_on_the_results": {"notes": ["Holes, whose edge lies at a point near k = (0.02, 0.3, −0.38): 3.54 mₑ along b, 21.2 at 2° from a and 370 at 2° from the normal to the ab plane, with a harmonic mean of 9.03. Their density-of-states mass, with all bands and valleys, is 16.8 mₑ. Two bands meet at the edge, to within 5 meV."]}, "run_times": {"this_property": ["r²SCAN single point with band energies, 7 runs (48 atoms, 24 k-points): from 13 s (bands at 1 k-point) to 2.5 min (bands at 178 k-points) on 16 vCPUs (AMD EPYC), summing to 8.6 min.", "BoltzTraP2, band interpolation and Boltzmann transport (48 atoms, 10 bands, 467 irreducible k-points): 10 s on 4 vCPUs (AMD EPYC).", "Together these used 2.3 vCPU-hours."]}}